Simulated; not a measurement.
{"formula": "C7H7ClO2S", "space_group": "P2_1/c", "property": "electric field gradients and quadrupole couplings", "method": {"name": "r²SCAN+rVV10", "program": "dft", "known_error": "In our tests on 74 crystals, 83 quadrupole couplings of various elements lay typically 10% from the measured ones, and within 25% four times in five, though small ones can be far off."}, "notes": ["The gradients are for atoms at rest. Vzz is the tensor's principal value of largest size. A coupling is the size of eQVzz/h, for the isotope's tabulated quadrupole moment Q (Stone, IAEA, INDC(NDS)-0833, 2021). A site's number counts its element's sites in the structure's order.", "Our tests had no ²H. Where water or a CH₃, NH₃ or NH₄ group turns, a measured coupling is an average, and can be far smaller.", "The remaining notes are on the crystal's structure and ground state.", "In a crystal of molecules, the gap in r²SCAN+rVV10 was typically 35 to 45% narrower than by G₀W₀ in our tests."], "caution": "Some of these results are doubtful; see the notes after them.", "structure": {"cell": {"a": 10.078, "b": 5.578, "c": 14.778, "beta": 113.92}, "sites": [["C", "4e", 0.0765, 0.1858, 0.3848], ["C", "4e", 0.0783, 0.2179, 0.632], ["C", "4e", 0.1368, 0.0229, 0.6987], ["C", "4e", 0.1533, 0.5541, 0.9113], ["C", "4e", 0.18, 0.1121, 0.1396], ["C", "4e", 0.2816, 0.0493, 0.7571], ["C", "4e", 0.2932, 0.534, 1.0016], ["H", "4e", 0.049, 0.25, 0.445], ["H", "4e", 0.1437, 0.182, 0.8691], ["H", "4e", 0.1664, 0.5502, 0.5971], ["H", "4e", 0.1724, 0.6194, 0.8477], ["H", "4e", 0.2748, 0.4982, 0.068], ["H", "4e", 0.3519, 0.5696, 0.3138], ["H", "4e", 0.3627, 0.1037, 0.4916], ["O", "4e", 0.0535, 0.6633, 0.204], ["O", "4e", 0.0634, 0.7267, 0.9332], ["S", "4e", 0.3454, 0.1865, 0.2303], ["Cl", "4e", 0.3931, 0.6884, 0.5232]], "relaxed_in": "r²SCAN+rVV10", "starting_structure": "a measured one from the Crystallography Open Database"}, "values": {"sites": {"C1": {"Vzz_1e21_V_per_m2": 4.35, "asymmetry": 0.31}, "C2": {"Vzz_1e21_V_per_m2": -2.51, "asymmetry": 0.95}, "C3": {"Vzz_1e21_V_per_m2": -2.45, "asymmetry": 0.85}, "C4": {"Vzz_1e21_V_per_m2": 4.22, "asymmetry": 0.26}, "C5": {"Vzz_1e21_V_per_m2": 1.6, "asymmetry": 0.83}, "C6": {"Vzz_1e21_V_per_m2": 1.64, "asymmetry": 0.73}, "C7": {"Vzz_1e21_V_per_m2": 4.79, "asymmetry": 0.22}, "H1": {"Vzz_1e21_V_per_m2": 2.65, "asymmetry": 0.08, "isotope": "2H", "quadrupole_coupling_size_MHz": 0.183, "highest_NQR_line_MHz": 0.141}, "H2": {"Vzz_1e21_V_per_m2": 2.69, "asymmetry": 0.09, "isotope": "2H", "quadrupole_coupling_size_MHz": 0.186, "highest_NQR_line_MHz": 0.144}, "H3": {"Vzz_1e21_V_per_m2": 2.97, "asymmetry": 0.1, "isotope": "2H", "quadrupole_coupling_size_MHz": 0.205, "highest_NQR_line_MHz": 0.159}, "H4": {"Vzz_1e21_V_per_m2": 2.56, "asymmetry": 0.04, "isotope": "2H", "quadrupole_coupling_size_MHz": 0.177, "highest_NQR_line_MHz": 0.134}, "H5": {"Vzz_1e21_V_per_m2": 2.71, "asymmetry": 0.05, "isotope": "2H", "quadrupole_coupling_size_MHz": 0.187, "highest_NQR_line_MHz": 0.143}, "H6": {"Vzz_1e21_V_per_m2": 2.99, "asymmetry": 0.1, "isotope": "2H", "quadrupole_coupling_size_MHz": 0.207, "highest_NQR_line_MHz": 0.16}, "H7": {"Vzz_1e21_V_per_m2": 2.69, "asymmetry": 0.06, "isotope": "2H", "quadrupole_coupling_size_MHz": 0.186, "highest_NQR_line_MHz": 0.142}, "O1": {"Vzz_1e21_V_per_m2": 17.3, "asymmetry": 0.95, "isotope": "17O", "quadrupole_coupling_size_MHz": 10.7, "highest_NQR_line_MHz": 2.86}, "O2": {"Vzz_1e21_V_per_m2": 17.2, "asymmetry": 0.93, "isotope": "17O", "quadrupole_coupling_size_MHz": 10.6, "highest_NQR_line_MHz": 2.84}, "S": {"Vzz_1e21_V_per_m2": 17.0, "asymmetry": 0.69, "isotope": "33S", "quadrupole_coupling_size_MHz": 28.5, "highest_NQR_line_MHz": 15.3}, "Cl": {"Vzz_1e21_V_per_m2": 34.8, "asymmetry": 0.02, "Vzz_axis": "towards a neighbouring C", "isotope": "35Cl", "quadrupole_coupling_size_MHz": 68.8, "highest_NQR_line_MHz": 34.4}}}, "ground_state": {"method": "r²SCAN+rVV10", "program": "dft", "energy_above_hull_meV_per_atom": 286, "magnetic_order": "none"}, "notes_on_the_results": {"notes": ["Among the atoms of Cl, Vzz lies along 2 different directions.", "By Löwdin's projections, Cl's p orbital along the axis of Vzz holds 1.30 electrons, and the two across it 1.96 each on average. These counts move charge from anions to cations, so they compare only between sites with like neighbours, and to about 0.03 electron. In our tests such counts followed large changes of a gradient, but not always those of about 10%.", "Where the asymmetry is near 1, Vzz's sign and axis say little.", "The remaining notes are on the crystal's structure and ground state.", "Its volume ends 7% smaller than in the measured structure from which it began. The calculation leaves out thermal and zero-point expansion."]}, "run_times": {"this_property": ["r²SCAN+rVV10 single point with electric field gradients (72 atoms, 60 k-points): 18 s on 16 vCPUs (AMD EPYC).", "r²SCAN+rVV10 single point (72 atoms, 60 k-points): 59 s on 16 vCPUs (Intel Xeon).", "Together these used 21 vCPU-minutes."]}}